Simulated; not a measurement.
{"formula": "Y2UN3", "space_group": "Immm", "property": "magnetic ground state among collinear orders", "method": {"name": "r²SCAN", "program": "dft", "known_error": "On compounds of Ce, Yb and the actinides in our tests, it told rightly whether a magnet has a net moment or is an antiferromagnet in 29 of 41, and gave moments to 30 of 43 that have no magnetic order. Its competing phases and elements may have used any of our builds. Put on one zero, their energies agreed within 0.13 meV per atom in nine of ten, but about one magnetic run in fifty ended in another state."}, "notes": ["The moments are spins alone, and a site's is that within a sphere whose radius is about 0.4 of its atom's shortest bond.", "A label such as N1 counts that element's sites, in the structure's order.", "The values with spin–orbit coupling rest on a further run, with no atom moved and the spins started along c. All the others leave it out. A small change in an actinide's spin doesn't show that the coupling matters little.", "A partly filled 5f shell has several states in r²SCAN, and a calculation can end in one that is up to 0.1 eV per atom above the lowest, with another gap and another ranking of the magnetic orders. In our tests, r²SCAN's volumes for metals with moments on uranium ran from 4% too small to 7% too large. In our tests against measurement, r²SCAN bound U₂N₃ too strongly, by 0.12 to 0.15 eV per atom, though it had UN's formation energy right.", "The moments on uranium are the spins alone, without the orbital moment, which opposes the spin and is usually as large or larger. The real moments on uranium, and their order, may be quite different, and in many such metals they vanish.", "The fillings of the 5f orbitals in these states weren't compared, so some of the difference between them may not be a coupling of the spins.", "DFT can miss strong correlation in the 5f bands of uranium, so the real states at the Fermi level may be quite different.", "r²SCAN can give a metal moments that are too large, or that the real one lacks, and can choose the wrong order."], "caution": "Some of these results are doubtful; see the notes after them.", "values": {"magnetic_order": "antiferromagnetic", "kind_of_order_is_decided_in_this_method": true, "net_moment_μB_per_formula_unit": 0.0, "site_moments_μB": {"U": [1.52, -1.52], "N1": [0.06, -0.06], "N2": [0.07, -0.07]}, "with_spin_orbit": {"sizes_of_spin_moments_μB": {"U": 1.34}}, "without_it_on_the_same_k_points": {"sizes_of_spin_moments_μB": {"U": 1.52}}, "list_of_orders": [{"order": "the ground state's order (spins opposed in none of the U–U pairs at 3.47 Å, none at 4.89 Å and 2/3 at 5.99 Å)", "energy_meV_per_magnetic_atom": -43}, {"order": "parallel spins", "energy_meV_per_magnetic_atom": 0}, {"order": "spins opposed in none of the U–U pairs at 3.47 Å, all at 4.89 Å and 2/3 at 5.99 Å", "energy_meV_per_magnetic_atom": 19.8}, {"order": "spins opposed in all of the U–U pairs at 3.47 Å, none at 4.89 Å and 2/3 at 5.99 Å", "energy_meV_per_magnetic_atom": 48}]}, "structure": {"cell": {"a": 3.46, "b": 4.89, "c": 10.4}, "sites": [["Y", "4i", 0, 0, 0.3321], ["U", "2a", 0, 0, 0], ["N", "2d", 0.5, 0, 0.5], ["N", "4j", 0.5, 0, 0.1587]], "relaxed_in": "r²SCAN", "starting_structure": "a calculated one, made by putting other elements into a structure from the Materials Project or the Crystallography Open Database and relaxing it with the learned potential PET-OMat"}, "ground_state": {"method": "r²SCAN", "program": "dft", "energy_above_hull_meV_per_atom": 13}, "notes_on_the_results": {"notes": ["By their coarse meshes of k-points, the list's energies can be several meV off.", "Spins are parallel out to 4.89 Å, and opposed in 2/3 of the U–U pairs at 6.00 Å and in none at 6.92 Å. The spins form alternating (001) layers, 5.2 Å apart. The pairs that N bridges at over 140° are U–N–U at 4.89 Å (180°), all parallel.", "This is the lowest state found from eight collinear starts. The list's distances and energies, per U, are from rougher runs with fewer k-points, on the structure relaxed from parallel spins. With the two compared states relaxed and with the full k-points, this state lies 46 meV per U below parallel spins. The list leaves out further states, from +53 up."]}}